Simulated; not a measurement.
{"formula": "Li2MoO3(TeO3)", "space_group": "P2_1/c", "property": "each d shell's own U and V, and the gap and moments with them", "method": {"name": "linear response for U and V in r²SCAN, starting from the crystal as relaxed in r²SCAN", "program": "dft", "settings": {"element": "Mo"}, "run_in": "r²SCAN+U+V", "as_run": ["The DFT code calculated U and V by linear response in r²SCAN, without spin and with no atom moved, and repeated that until they were self-consistent."], "by_quantity": ["band gap: r²SCAN with its own U and V"], "in_general": "U, the repulsion within a d shell, and V, that with the ligands' p shells, come from their occupations' response to shifted levels, self-consistently in r²SCAN, on the ground state's structure and magnetic order. A U belongs to its functional and orbitals, here the 2+ ions'. Gaps missed measured ones by 0.4 eV on average in chlorides, bromides and chalcogenides, and 1 in oxides. MnF₂'s is over 3 eV too narrow. The DFT code calculates the states, their responses and each U and V. Our own scripts take means, gaps and orbitals' shares from its outputs, and the middle of any V that it gives only as a range.", "caveats": ["U and V are calculated, but the orbitals on which they act were chosen here partly for giving gaps nearer to some measured ones, perhaps including this crystal's."]}, "notes": ["The DFT code calculated U and V by linear response in r²SCAN, without spin and with no atom moved, and repeated that until they were self-consistent."], "values": {"mean_U_by_linear_response_in_r²SCAN_in_eV": 4.06, "mean_V_to_the_ligands_by_linear_response_in_r²SCAN_in_eV": 0.95, "band_gap_by_r²SCAN+U+V_in_eV": 3.98, "band_gap_by_r²SCAN+U_with_its_own_U_and_no_V_in_eV": 3.55, "largest_moment_of_an_atom_by_r²SCAN+U+V_in_μB": 0}, "structure": {"cell": {"a": 5.378, "b": 13.071, "c": 8.437, "beta": 124.49}, "sites": [["Li", "4e", 0.0335, 0.0685, 0.2348], ["Li", "4e", 0.2606, 0.1458, 0.0169], ["Mo", "4e", 0.4736, 0.0892, 0.7545], ["Te", "4e", 0.1845, 0.7081, 0.9351], ["O", "4e", 0.1661, 0.055, 0.7675], ["O", "4e", 0.1943, 0.691, 0.71], ["O", "4e", 0.2179, 0.2495, 0.6908], ["O", "4e", 0.3025, 0.0209, 0.1627], ["O", "4e", 0.3107, 0.091, 0.5078], ["O", "4e", 0.3329, 0.6553, 0.4652]], "relaxed_in": "r²SCAN", "starting_structure": "a measured one from the Crystallography Open Database"}, "notes_on_the_results": {"notes": ["U: Mo 4.06 eV. V: Mo–O 1.02 to 1.22 eV at 1.74 Å and 0.48 eV at 2.39 Å, with 0.83 to 1.18 eV at lengths between.", "Raising the d levels of one Mo atom drives electrons out of its shell at 0.439 per eV with the potential held, and at 0.156 once the other electrons have responded. U is roughly the difference of those two rates' reciprocals.", "Occupations of the natural d orbitals, out of 1: Mo, 3.71 electrons, 0.40 × 2, 0.36 × 2, 0.34 of each spin.", "Band gap: U and V give 3.98 eV, the same U alone gives 3.55 eV, and plain r²SCAN gives 3.36 eV.", "Within 0.3 eV of the k-mesh's band edges, the valence band is 70% O p, 13% Te p and 16% other orbitals, and the conduction band 56% Mo d, 27% O p and 11% Te p. Here d is counted on the 2+ ions' orbitals, and the other orbitals are all the rest, such as s bands and the other cations' empty shells."]}, "run_times": {"this_calculation": ["r²SCAN+U+V self-consistent Hubbard parameters by DFPT with ground states and bands (40 atoms, 4 k-points, 4-point q-mesh): 23 min on 32 vCPUs (Intel Xeon)."]}}